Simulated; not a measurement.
{"formula": "Gd2SnH2", "space_group": "I4/mmm", "property": "magnetic ground state among collinear orders", "method": {"name": "r²SCAN", "program": "dft", "known_error": "On compounds whose moments are Gd's in our tests, it told rightly whether a magnet has a net moment or is an antiferromagnet in 74 of 88, and gave a net moment to 14 of the 68 antiferromagnets. Its competing phases and elements may have used any of our builds. Put on one zero, their energies agreed within 0.13 meV per atom in nine of ten, but about one magnetic run in fifty ended in another state."}, "notes": ["The moments are spins alone, and a site's is that within a sphere whose radius is about 0.4 of its atom's shortest bond.", "The values with spin–orbit coupling rest on a further run, with no atom moved and the spins started along c. All the others leave it out.", "r²SCAN can choose the wrong magnetic order in a metal."], "caution": "Some of these results are doubtful; see the notes after them.", "values": {"magnetic_order": "antiferromagnetic", "kind_of_order_is_decided_in_this_method": true, "net_moment_μB_per_formula_unit": 0.0, "site_moments_μB": {"Gd": [6.93, -6.93]}, "with_spin_orbit": {"sizes_of_spin_moments_μB": {"Gd": 6.9}}, "without_it_on_the_same_k_points": {"sizes_of_spin_moments_μB": {"Gd": 6.93}}, "list_of_orders": [{"order": "the ground state's order (spins opposed in none of the Gd–Gd pairs at 3.35 Å, half at 3.56 Å and half at 4.01 Å)", "energy_meV_per_magnetic_atom": -30}, {"order": "spins opposed in all of the Gd–Gd pairs at 3.35 Å, none at 3.56 Å and none at 4.01 Å", "energy_meV_per_magnetic_atom": -18.5}, {"order": "spins opposed in all of the Gd–Gd pairs at 3.35 Å, half at 3.56 Å and all at 4.01 Å", "energy_meV_per_magnetic_atom": -16.9}, {"order": "spins opposed in all of the Gd–Gd pairs at 3.35 Å, all at 3.56 Å and none at 4.01 Å", "energy_meV_per_magnetic_atom": -10.4}, {"order": "parallel spins", "energy_meV_per_magnetic_atom": 0}]}, "structure": {"cell": {"a": 4.017, "c": 10.96}, "sites": [["Gd", "4e", 0, 0, 0.3476], ["Sn", "2a", 0, 0, 0], ["H", "4d", 0, 0.5, 0.25]], "relaxed_in": "r²SCAN", "starting_structure": "a calculated one, made by putting other elements into a structure from the Materials Project or the Crystallography Open Database and relaxing it with the learned potential PET-OMat"}, "ground_state": {"method": "r²SCAN", "program": "dft", "energy_above_hull_meV_per_atom": 0}, "notes_on_the_results": {"notes": ["By their coarse meshes of k-points, the list's energies can be several meV off.", "The crystal's relaxation moved far from the starting structure.", "Spins are parallel out to 3.34 Å, and opposed in half of the Gd–Gd pairs at 3.56 Å and in half at 4.02 Å. The spins form (101) layers 1.1 to 2.6 Å apart, two up and two down.", "This is the lowest state found from 13 collinear starts. The list's distances and energies, per Gd, are from rougher runs with fewer k-points, on the structure relaxed from parallel spins. With the two compared states relaxed and with the full k-points, this state lies 31 meV per Gd below parallel spins. The list leaves out further states, from −9.4 up.", "In its magnetic order, a distortion strains the crystal by up to 0.2%, which is averaged out in the structure that is given."]}}